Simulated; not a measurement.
{"formula": "CsGaHfCl6", "space_group": "P-31c", "property": "effective masses", "method": {"name": "r²SCAN+rVV10 without spin–orbit coupling or phonons, as the bare bands' conductivity masses, averaged over each edge's carriers at 300 K", "program": "The DFT code and BoltzTraP2 26.3.1"}, "notes": ["A carrier's mass is the harmonic mean over directions.", "The distance to the next band is the least at one k-point, among the states within 0.1 eV of the edge.", "Values are capped at 50 mₑ. A heavier mass is only rough, and the interpolation's noise can make it far too light.", "Coordinates of k are in the reciprocal axes of the conventional cell.", "The remaining notes are on the crystal's structure and ground state.", "The gap of a halide in r²SCAN+rVV10 is typically 25 to 35% too narrow, by our tests."], "caution": "Some of these results are doubtful; see the notes after them.", "values": {"electron_mass_mₑ": 15, "electron_masses_by_direction_mₑ": {"in the ab plane": 12, "along c": 26}, "electron_density_of_states_mass_mₑ": 21, "effective_density_of_conduction_states_at_300_K_per_cm3": 2.4e+21, "conduction_bottom_at": "near k = (0.17, 0.17, 0.11)", "distance_to_the_next_conduction_band_eV": 0.0, "hole_mass_mₑ": 14, "hole_masses_by_direction_mₑ": {"in the ab plane": 9.5, "along c": "over 50"}, "hole_density_of_states_mass_mₑ": 17, "effective_density_of_valence_states_at_300_K_per_cm3": 1.8e+21, "valence_top_at": "near k = (0.31, 0.31, 0.42)", "distance_to_the_next_valence_band_eV": 0.0}, "structure": {"cell": {"a": 7.259, "c": 13.906}, "sites": [["Cs", "2b", 0, 0, 0], ["Ga", "2c", "1/3", "2/3", 0.25], ["Hf", "2d", "2/3", "1/3", 0.25], ["Cl", "12i", 0.0501, 0.3984, 0.6478]], "relaxed_in": "r²SCAN+rVV10", "starting_structure": "a calculated one from the Alexandria database"}, "ground_state": {"method": "r²SCAN+rVV10", "program": "dft", "energy_above_hull_meV_per_atom": 93, "magnetic_order": "none"}, "notes_on_the_results": {"notes": ["The valence band comes within 0.02 eV of its top at K too.", "Holes, whose edge lies at a point near k = (0.31, 0.31, 0.42): 9.50 mₑ in the ab plane and 180 along c, with a harmonic mean of 13.9. Their band comes within 0.02 eV of that edge at K. Their density-of-states mass, with all bands and valleys, is 17.5 mₑ. Two bands meet at the edge, to within 5 meV.", "With spin–orbit coupling the conduction bottom is at Γ, so the electrons' masses may differ from these.", "A check of the slopes at some points suggests that the interpolation makes the electrons about 9% too heavy."], "on_the_method": {"known_error": "We have no test on bands as narrow as its electrons' and holes', whose masses depend strongly on the functional, and whose real carriers often hop as small polarons."}}, "run_times": {"this_property": ["r²SCAN+rVV10 single point with band energies, 5 runs (18 atoms, 32 k-points): from 11 s (bands at 17 k-points) to 88 s (bands at 320 k-points) on 16 vCPUs (Intel Xeon), summing to 3.4 min.", "r²SCAN+rVV10 single point with band energies (18 atoms, 32 k-points, bands at 2 k-points): 21 s on 4 vCPUs (Intel Xeon).", "BoltzTraP2, band interpolation and Boltzmann transport (18 atoms, 8 bands, 110 irreducible k-points): 4 s on 4 vCPUs (AMD EPYC).", "Together these used 55 vCPU-minutes."]}}